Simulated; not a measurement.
{"formula": "CrSbTe", "space_group": "P2_13", "property": "lattice thermal conductivity", "of": {"temperature_K": 300}, "method": {"name": "the phonons' Boltzmann equation with three-phonon, four-phonon and isotope scattering but none by spins, and wave-like tunnelling between branches, on forces from r²SCAN", "program": "The DFT code, phono3py 4.13 and FourPhonon 1.3, with our own scripts for the force constants", "known_error": "In our test of r²SCAN near 300 K on 44 crystals that are bonded in three dimensions, it lay typically 13% above single crystals' measured values and 50% above polycrystals', and one in ten was off by a factor of 2. None of those was a metal or a magnet, or held hydrogen."}, "notes": ["The conductivity is a mean over directions, for the perfect lattice as it is at 0 K, whether or not that survives to this temperature.", "The forces are those of the ferromagnetic state that was calculated, at 0 K. Heat that the spins carry is left out, and so is their scattering of phonons. That scattering would lower the lattice's part, above all where the spins are disordered. In our test at 300 K, MnF₂, MnO and MnTe, and NiO and Fe₂O₃ with a U, came out at 0.7 to 1.4 times their measured conductivities, but Cr₂O₃ at 3.4 times.", "The strongest bonds set the cubic forces' share, which says little of a loosely held atom.", "The carriers' medians are weighted by the heat that each mode carries, and that of the free path needn't be the product of the other two. These medians follow whichever modes still carry the heat, so more scattering can raise them.", "Branches are counted from the lowest at each wavevector.", "The phonons' mesh has 729 wavevectors, and a listed mode's share of the heat is that of all its equivalent wavevectors together. The modes nearest Γ also stand for the longer waves that the mesh misses, so their shares, and those of the lowest frequencies, depend on the mesh.", "Tunnelling between branches is in the conductivity, and is left out of the shares of the heat and of the medians.", "The grains' walls are taken to scatter every phonon.", "The crystal is taken as perfectly ordered, and any mixing of its elements on one kind of site, as in a solid solution, would usually lower the conductivity, and greatly if their masses differ widely.", "The heat capacity and the diffusivity too are the vibrations' alone.", "Wavevectors q are in the reciprocal axes of the conventional cell.", "The values leave out spin–orbit coupling.", "The remaining notes are on the crystal's structure and ground state.", "r²SCAN can choose the wrong magnetic order, or give one to a crystal that really has none."], "caution": "Some of these results are doubtful; see the notes after them.", "structure": {"cell": {"a": 6.674}, "sites": [["Cr", "4a", 0.2494, 0.2494, 0.2494], ["Sb", "4a", 0.6262, 0.6262, 0.6262], ["Te", "4a", 0.8705, 0.8705, 0.8705]], "relaxed_in": "r²SCAN", "starting_structure": "a guess, made by putting other elements into a known structure and scaling its cell"}, "values": {"conductivity_W_per_m_K": 14, "isotopically_pure_conductivity_W_per_m_K": 15, "conductivity_in_100_nm_grains_W_per_m_K": 6.4, "frequency_below_which_heat_is_carried_in_100_nm_grains_cm-1": {"50%": 64, "90%": 96}, "percent_of_heat_by_the_lowest_three_branches_in_100_nm_grains": 63, "lattice_thermal_diffusivity_mm2_per_s": 8.9, "isochoric_heat_capacity_MJ_per_m3_K": 1.6, "heat_carriers": {"median_free_path_nm": 120, "median_speed_km_per_s": 2.0, "median_lifetime_ps": 66, "percent_of_heat_capacity_that_carries_half_the_heat": 2.3}, "frequency_below_which_heat_is_carried_cm-1": {"50%": 55, "90%": 84}, "percent_of_heat_by_frequency_cm-1": {"0 to 20": 3, "20 to 30": 8, "30 to 40": 16, "40 to 50": 13, "50 to 60": 17, "60 to 70": 19, "70 to 80": 11, "80 to 90": 6, "90 to 100": 3, "over 100": 4}, "percent_of_heat_by_branch": {"1": 27, "2": 25, "3": 25, "4": 7, "5": 5, "6": 2, "7 to 36": 10}, "modes_that_carry_the_most_heat": [{"branch": 3, "at": "q = (1/9, 1/9, 0)", "equivalent_wavevectors": 12, "frequency_cm-1": 33, "speed_km_per_s": 4.0, "lifetime_ps": 130, "percent_of_heat": 5.3}, {"branch": 3, "at": "q = (1/9, 0, 0)", "equivalent_wavevectors": 6, "frequency_cm-1": 25, "speed_km_per_s": 4.3, "lifetime_ps": 100, "percent_of_heat": 2.8}, {"branch": 3, "at": "q = (2/9, 1/9, 1/9)", "equivalent_wavevectors": 24, "frequency_cm-1": 55, "speed_km_per_s": 3.5, "lifetime_ps": 58, "percent_of_heat": 2.6}, {"branch": 3, "at": "q = (2/9, 2/9, 1/9)", "equivalent_wavevectors": 24, "frequency_cm-1": 65, "speed_km_per_s": 3.0, "lifetime_ps": 70, "percent_of_heat": 2.2}, {"branch": 3, "at": "q = (1/9, 1/9, 1/9)", "equivalent_wavevectors": 8, "frequency_cm-1": 40, "speed_km_per_s": 3.9, "lifetime_ps": 88, "percent_of_heat": 2.0}, {"branch": 1, "at": "q = (2/9, 1/9, 1/9)", "equivalent_wavevectors": 24, "frequency_cm-1": 34, "speed_km_per_s": 2.3, "lifetime_ps": 97, "percent_of_heat": 2.0}, {"branch": 2, "at": "q = (2/9, 1/9, 1/9)", "equivalent_wavevectors": 24, "frequency_cm-1": 35, "speed_km_per_s": 2.4, "lifetime_ps": 83, "percent_of_heat": 1.9}, {"branch": 1, "at": "q = (1/9, 1/9, 0)", "equivalent_wavevectors": 12, "frequency_cm-1": 19, "speed_km_per_s": 2.4, "lifetime_ps": 97, "percent_of_heat": 1.5}], "heat_capacity_weighted_anharmonic_linewidth_percent_of_frequency": 0.47, "cubic_forces_at_classical_thermal_displacements_percent_of_harmonic": 17, "four_phonon_percent_of_heat_carrying_phonons_scattering": 6, "tunnelling_percent_of_conductivity": 1}, "ground_state": {"method": "r²SCAN", "program": "dft", "energy_above_hull_meV_per_atom": 39, "magnetic_order": "ferromagnetic"}, "notes_on_the_results": {"notes": ["The force constants were fitted to the forces in 90 randomly displaced supercells, without the long-range forces of Born charges, which couldn't be calculated.", "The conductivity would be 7% higher without four-phonon scattering, and 1% lower in the relaxation-time approximation.", "Our own correction for the longest sound waves, which phono3py's mesh samples poorly, gives 7% of the conductivity.", "By the fitted force constants, the lowest optical mode at Γ is 74 cm⁻¹, with 45% of its kinetic energy on Sb, 43% on Te and 12% on Cr; and the lowest mode of the waves that double the cell, at X, is 54 cm⁻¹, moving the atoms mostly across the wavevector, with 43% of its kinetic energy on Sb, 43% on Te and 14% on Cr. A mode can be low because its atoms are heavy, so these shares needn't show which atom is held most loosely.", "A separate calculation of its harmonic spectrum, by frozen waves, found no imaginary mode at its own wavevectors.", "The remaining notes are on the crystal's structure and ground state.", "Without a U, the gap in r²SCAN of a compound with moments on an open d shell can be several times too narrow."]}, "run_times": {"this_property": ["Drawing of randomly displaced supercells: 2 s on 4 vCPUs (AMD EPYC).", "r²SCAN single point, 94 runs (spin-polarised): from 16 s (36 atoms, 9 k-points) to 77 s (60 atoms, 12 k-points) on 16 vCPUs, summing to 58 min.", "PBEsol+U single point, 13 runs (12 atoms, spin-polarised): from 7 s (3×3×3 k-mesh, light settings) to 42 s (432 k-points) on 4 vCPUs (AMD EPYC), summing to 3.9 min.", "PBEsol+U search for the lowest filling of the orbitals, 2 runs (12 atoms, 3×3×3 k-mesh, spin-polarised, light settings): 10 s to 3.2 min each on 4 vCPUs (AMD EPYC).", "PBEsol+U relaxation (12 atoms, 128 k-points, spin-polarised, 5 steps): 19 s on 16 vCPUs (AMD EPYC).", "PBEsol+U single point with band energies, 3 runs (12 atoms, 432 k-points, spin-polarised): from 26 s (bands at 59 k-points) to 55 s (bands at 165 k-points) on 16 vCPUs, summing to 1.9 min.", "PBEsol+U single point with band energies, 2 runs (12 atoms, 432 k-points, spin-polarised): 52 s (bands at 7 k-points) and 54 s (bands at 9 k-points) on 4 vCPUs (AMD EPYC).", "phono3py and FourPhonon, phonon Boltzmann transport with three-phonon scattering and randomly sampled four-phonon processes, after a fit of force constants to given forces (12 atoms, 729 three-phonon q-points): 1.7 min on 16 vCPUs (Intel Xeon).", "Together these used 17 vCPU-hours."]}}